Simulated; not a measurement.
{"formula": "YHfCu4", "space_group": "P4/mmm", "property": "Bader charges", "method": {"name": "r²SCAN, with Bader's analysis of the density", "program": "our DFT code", "known_error": "In our tests on over 100 crystals, our DFT code's and VASP's mean charges of an element differed by 0.01 e in the median, and by about 0.3 e at most, in perchlorates, where our DFT code's match a calculation with all the electrons."}, "notes": ["Sites are numbered by element in the order of the structure's list, and are given only where an element's atoms differ by 0.05 e or more.", "A Bader charge is not an oxidation state: in a salt it's usually smaller, and in an alloy it also counts how the atoms share the space.", "Our own script averages the atoms' charges, and gives any maximum of the density on a bond between two like atoms of a non-metal or metalloid to those atoms.", "Electrons between the atoms, as in an electride, count as an atom's unless the density has a maximum there.", "The values leave out spin–orbit coupling."], "values": {"mean_charges_e": {"Y": 1.52, "Hf": 1.49, "Cu": -0.75}, "charges_of_unlike_sites_e": {"Cu1": -0.71, "Cu2": -0.8}, "mean_basin_volumes_Å3": {"Y": 15.1, "Hf": 14.2, "Cu": 16.8}}, "structure": {"cell": {"a": 3.351, "c": 8.598}, "sites": [["Y", "1a", 0, 0, 0], ["Hf", "1d", 0.5, 0.5, 0.5], ["Cu", "2g", 0, 0, 0.336], ["Cu", "2h", 0.5, 0.5, 0.1949]], "relaxed_in": "r²SCAN", "starting_structure": "a calculated one from the Open Quantum Materials Database"}, "ground_state": {"method": "r²SCAN", "program": "our DFT code", "energy_above_hull_meV_per_atom": 85, "magnetic_order": "none"}, "run_times": {"this_property": ["Our DFT code, r²SCAN single point with Bader charges (6 atoms, 968 k-points): 21 s on 4 vCPUs (Intel Xeon)."]}}